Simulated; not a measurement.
{"formula": "MgFe3Cr8O16", "space_group": "P-4m2", "property": "effective masses", "method": {"name": "r²SCAN+U without spin–orbit coupling or phonons, as the bare bands' conductivity masses, averaged over each edge's carriers at 300 K", "program": "The DFT code and BoltzTraP2 26.3.1"}, "notes": ["A carrier's mass is the harmonic mean over directions.", "The distance to the next band is the least at one k-point, among the states within 0.1 eV of the edge.", "The masses are averaged over magnetic domains.", "A density-of-states mass is that of one band with both spins which would hold as many carriers.", "The moments are held in their order, which a real crystal may have lost at 300 K. Another order, even of nearly the same energy, can halve or double a heavy mass.", "The calculated cell is nearly 2 copies of a smaller one. That folds the bands, so the next band can be the same one, brought from another wavevector.", "These masses can depend strongly on the U, and with the same U two codes differed by a quarter in one of our tests. Real carriers in such a crystal may hop as small polarons, which are left out.", "The remaining notes are on the crystal's structure and ground state.", "In our tests on oxides, the gap in r²SCAN with a U missed measured ones by 0.5 eV on average, and was about as often too wide as too narrow.", "r²SCAN+U can choose the wrong magnetic order, or give one to a crystal that really has none."], "caution": "Some of these results are doubtful; see the notes after them.", "structure": {"cell": {"a": 5.89, "c": 8.49}, "sites": [["Mg", "1a", 0, 0, 0], ["Fe", "1c", 0.5, 0.5, 0.5], ["Fe", "2g", 0, 0.5, 0.2517], ["Cr", "4j", 0.2498, 0, 0.3735], ["Cr", "4k", 0.249, 0.5, 0.8758], ["O", "4j", 0.227, 0, 0.6088], ["O", "4j", 0.2697, 0, 0.1375], ["O", "4k", 0.227, 0.5, 0.6409], ["O", "4k", 0.2722, 0.5, 0.1101]], "relaxed_in": "r²SCAN+U (U = 2.5 eV on Fe and 1 eV on Cr)", "starting_structure": "a calculated one from the Materials Project"}, "values": {"electron_mass_mₑ": 1.0, "electron_masses_by_direction_mₑ": {"in the ab plane": 0.84, "along c": 1.7}, "electron_density_of_states_mass_mₑ": 0.68, "effective_density_of_conduction_states_at_300_K_per_cm3": 1.4e+19, "distance_to_the_next_conduction_band_of_its_spin_eV": 0.05, "distance_to_the_conduction_bottom_of_the_other_spin_eV": 0.38, "hole_mass_mₑ": 11, "hole_masses_by_direction_mₑ": {"in the ab plane": 8.7, "along c": 32}, "hole_density_of_states_mass_mₑ": 8.1, "effective_density_of_valence_states_at_300_K_per_cm3": 5.7e+20, "distance_to_the_next_valence_band_of_its_spin_eV": 0.0, "distance_to_the_valence_top_of_the_other_spin_eV": 0.9}, "ground_state": {"method": "r²SCAN+U", "program": "dft", "energy_above_hull_meV_per_atom": 0, "magnetic_order": "ferrimagnetic", "kind_of_order_is_decided_in_this_method": false}, "notes_on_the_results": {"notes": ["The remaining notes are on the crystal's structure and ground state.", "The magnetic order is undecided, since the states that were compared may fill their orbitals differently.", "In its magnetic order, a distortion strains the crystal by up to 0.3% and shifts atoms by up to 0.02 Å, which is averaged out in the structure that is given."], "on_the_method": {"known_error": "We have no test on magnets or on bands as narrow as its holes', whose masses depend strongly on the functional and the U, and whose real carriers often hop as small polarons."}}, "run_times": {"this_property": ["r²SCAN+U single point with band energies, 6 runs (28 atoms, 150 k-points, spin-polarised): from 46 s (bands at 1 k-point) to 3.8 min (bands at 320 k-points) on 16 vCPUs (AMD EPYC), summing to 14 min.", "BoltzTraP2, band interpolation and Boltzmann transport (28 atoms, 11 bands, 503 irreducible k-points): 7 s on 4 vCPUs (AMD EPYC).", "Together these used 3.7 vCPU-hours."]}}